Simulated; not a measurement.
{"material": "amorphous SiO₂/largely crystalline HfO₂ with an oxide layer of 75% La and 25% Sn", "family": "dipole layers between amorphous silica and largely crystalline hafnia", "design": {"dopant": "Sn", "codopant": "La", "share": 75}, "added_cations_1e14_per_cm2": {"La": 5.44, "Sn": 1.81}, "method": "Learned potentials made this structure. NEP89 quenched the two films, and PET-MAD relaxed them, and then, with every mass set to 25 u, melted the middle of the stack at 5000 K, held it at 3200 K for 4.5 ps, cooled it to 1400 K in 9 ps and then to 100 K, and relaxed it. r²SCAN at 500 eV (PAW, Γ point, dipole correction) then relaxed it for up to 12 steps, towards 0.12 eV/Å. Atoms tagged 0 stayed where the potentials put them, and those tagged 2 moved as one body. The undoped stacks' and crystalline oxides' values were calculated beforehand in the DFT code, with the same PAW files. A threshold shift is the vacuum step of a blank, which is the same stack with a layer of HfO₂, less this stack's.", "check_against_measurements": "This method missed its check: for six elements, differences between mean shifts were 0.32 V off, where 0.25 was allowed and predicting no change gives 0.44. That supports a large change's direction, and not its size. The other quantities are unchecked. No measured shift was compared for Sn.", "limits": "There is no silicon channel, gate metal or fixed charge, and the layer was put at the interface by hand. The potentials have no explicit long-range electrostatics. PET-MAD's energies favour large dipoles more than r²SCAN's do, so it probably exaggerates differences between layers. The slab's free faces can set its gap. The melt's height is fixed by an assumed volume for each oxide, which the added thickness mostly repeats.", "note": "This is one small glass. Its step scatters from glass to glass by 0.6 to 1.2 V, depending on the layer, so only the mean of many is a prediction. A state's shares are as the DFT code divides it among the atoms, and another division would give other shares.", "zero_of_the_shifts": "The blank only adds HfO₂ to HfO₂, which should shift nothing, yet its vacuum step lies 0.26 ± 0.05 V from that of the stack with no layer, for an unknown cause. So the zero of these shifts is unsure by about that much, and those from the blank were mostly more negative than the measured ones.", "threshold_shift_of_all_cells_V": {"mean": -0.511, "standard_error": 0.065, "cells": 123, "mean_from_the_stack_with_no_layer": -0.237}, "r2SCAN": {"vacuum_step_hafnia_less_silica_eV": -1.086, "slab_gap_eV": 3.759, "highest_filled_state_shares": {"Si": 0.01, "O": 0.95, "Hf": 0.0, "La": 0.03, "Sn": 0.01}, "lowest_empty_state_shares": {"Si": 0.02, "O": 0.53, "Hf": 0.11, "La": 0.09, "Sn": 0.25}, "threshold_shift_V": -0.307, "largest_force_left_eV_per_angstrom": 0.304, "dopants": {"La": {"effective_coordination_number": 4.59, "oxygen_bond_angstrom": 2.381, "share_of_its_oxygens_on_Si": 0.42, "share_of_its_oxygens_on_Hf": 0.38}, "Sn": {"effective_coordination_number": 4.89, "oxygen_bond_angstrom": 2.019, "share_of_its_oxygens_on_Si": 0.1, "share_of_its_oxygens_on_Hf": 0.6}}, "Si_O_Si_bridges": 45, "oxygens_on_one_Si": 7, "O_O_bonds": 0}, "structure_from_the_learned_potentials": {"cell_angstrom": [10.5, 10.5, 29.0], "elements": "Si O O O O O O O O O Si Si O Si O O O O O Si O O Si Si Si O O Si O O O O O Si Si Si Si O O O Si O Si O O Si O Si O O O O O O O Si Si O O Si O Si Si O O Si O O O O O Si Hf Hf O Hf Hf O O O Hf O Hf O O O O O O O O O O O Hf Hf O O O O O O O O O O O Hf O O O Hf O Hf Hf O Hf O O Hf O Hf Hf O O Hf O O Hf O O Hf Hf O Hf O O O Hf O Hf O O Hf O O La O O O La La O Sn O O O O Sn La La La O O O", "tags": "010010000000111110100001100110100011110101010110101010110010011000011110111212122212222222211122112221121221121212111212122211122111212111121221111111111111111111111", "positions_angstrom": [[1.001, 0.464, 6.068], [0.661, 8.791, 9.609], [0.733, 9.462, 5.442], [10.414, 1.648, 5.727], [0.493, 8.239, 15.204], [9.079, 9.995, 8.406], [3.467, 5.588, 7.281], [7.79, 6.24, 5.08], [2.524, 7.428, 5.455], [0.857, 7.606, 7.393], [3.625, 1.691, 6.532], [9.263, 5.832, 5.663], [5.545, 10.23, 14.228], [5.724, 8.634, 10.448], [6.336, 0.92, 11.876], [8.589, 4.663, 12.337], [9.706, 6.63, 11.617], [1.061, 4.887, 7.63], [1.518, 6.12, 13.926], [0.24, 6.236, 8.023], [2.949, 3.075, 7.019], [9.174, 3.035, 7.76], [0.988, 7.881, 5.791], [9.458, 5.083, 10.974], [1.927, 3.879, 10.945], [4.939, 6.402, 5.132], [7.831, 2.153, 5.702], [10.468, 0.041, 11.904], [0.178, 6.39, 9.612], [4.55, 7.909, 7.212], [4.86, 1.811, 9.866], [6.599, 3.22, 7.76], [0.977, 0.293, 7.674], [2.572, 4.368, 7.893], [6.081, 2.22, 10.824], [0.124, 10.177, 8.979], [0.36, 7.696, 10.85], [7.292, 9.072, 10.242], [10.41, 6.859, 5.071], [5.508, 8.804, 12.034], [3.802, 6.824, 6.247], [7.499, 2.361, 9.984], [9.294, 2.764, 6.136], [8.468, 4.672, 9.666], [5.089, 1.95, 5.864], [5.314, 10.347, 12.668], [2.623, 4.022, 9.471], [7.906, 3.385, 8.737], [2.88, 1.867, 14.26], [3.947, 0.714, 7.766], [9.365, 0.81, 12.76], [9.305, 6.053, 7.287], [0.088, 0.612, 10.342], [6.349, 5.993, 7.242], [2.713, 4.895, 11.909], [2.635, 1.378, 12.737], [7.565, 9.588, 8.736], [6.233, 4.165, 5.306], [1.808, 7.324, 11.557], [6.339, 5.727, 5.636], [6.504, 0.295, 8.51], [4.959, 0.484, 8.949], [2.521, 6.338, 12.65], [2.498, 0.951, 5.62], [7.126, 8.416, 7.717], [6.422, 2.822, 6.173], [9.533, 4.225, 5.411], [0.308, 4.116, 10.972], [5.624, 7.23, 9.596], [5.919, 3.501, 11.736], [4.636, 9.623, 9.755], [5.906, 7.376, 7.948], [1.732, 2.95, 19.782], [8.758, 2.929, 19.775], [8.351, 2.66, 15.225], [8.751, 7.103, 23.501], [5.249, 8.088, 19.784], [1.748, 8.358, 21.916], [3.505, 9.49, 20.273], [1.751, 0.383, 22.111], [3.5, 9.77, 22.4], [5.25, 8.358, 21.918], [7.006, 5.572, 18.644], [0.003, 5.954, 23.924], [3.5, 3.147, 23.871], [8.75, 5.631, 22.115], [0.0, 8.393, 23.873], [5.249, 3.107, 21.915], [6.996, 3.146, 23.87], [7.0, 8.396, 23.876], [3.502, 0.707, 23.925], [10.488, 1.747, 19.943], [3.506, 6.977, 19.931], [1.809, 9.563, 18.256], [3.501, 4.518, 22.4], [0.0, 9.768, 22.403], [3.548, 4.269, 20.174], [8.587, 6.791, 18.153], [0.001, 3.145, 23.869], [6.999, 0.706, 23.929], [1.751, 3.108, 21.915], [6.919, 9.482, 20.235], [1.722, 4.349, 18.345], [3.501, 5.956, 23.927], [5.367, 6.77, 18.097], [8.75, 8.358, 21.918], [5.252, 0.382, 22.111], [0.076, 0.262, 18.59], [5.268, 4.217, 18.157], [5.249, 5.632, 22.112], [7.19, 7.076, 14.496], [7.0, 9.769, 22.405], [1.898, 1.539, 18.214], [1.752, 7.103, 23.498], [5.237, 2.896, 19.771], [10.449, 0.38, 16.459], [6.922, 0.228, 18.611], [8.749, 0.382, 22.116], [5.822, 4.078, 14.486], [5.251, 1.854, 23.498], [8.789, 9.6, 18.477], [8.75, 1.854, 23.5], [5.25, 7.104, 23.501], [6.999, 5.957, 23.925], [5.184, 9.471, 18.252], [3.498, 0.344, 18.762], [6.972, 1.759, 19.977], [0.001, 0.706, 23.925], [1.752, 1.855, 23.498], [1.87, 6.876, 17.994], [0.101, 9.48, 20.249], [1.764, 8.118, 19.727], [6.999, 4.519, 22.4], [10.454, 4.245, 20.217], [0.001, 4.519, 22.399], [8.672, 1.556, 18.141], [6.967, 4.272, 20.235], [6.985, 6.963, 20.106], [8.772, 8.097, 19.779], [1.753, 5.633, 22.108], [10.417, 5.539, 18.286], [3.496, 8.397, 23.87], [8.75, 3.108, 21.916], [3.513, 5.528, 18.446], [1.375, 0.298, 12.792], [0.112, 5.775, 16.288], [9.513, 6.756, 14.194], [3.519, 1.748, 20.171], [10.274, 8.924, 11.927], [3.359, 5.349, 16.336], [4.355, 3.328, 15.74], [7.986, 2.574, 13.05], [2.261, 2.419, 11.566], [8.643, 1.061, 16.18], [0.034, 6.981, 19.791], [7.105, 10.396, 16.523], [3.988, 6.722, 13.172], [3.264, 8.33, 15.725], [1.906, 6.762, 15.859], [1.745, 10.043, 15.236], [5.668, 8.463, 15.729], [5.978, 5.657, 12.907], [3.858, 0.417, 12.272], [5.124, 1.504, 18.15], [8.698, 4.294, 18.274]]}, "structure_after_r2SCAN": {"cell_angstrom": [10.5, 10.5, 29.0], "elements": "Si O O O O O O O O O Si Si O Si O O O O O Si O O Si Si Si O O Si O O O O O Si Si Si Si O O O Si O Si O O Si O Si O O O O O O O Si Si O O Si O Si Si O O Si O O O O O Si Hf Hf O Hf Hf O O O Hf O Hf O O O O O O O O O O O Hf Hf O O O O O O O O O O O Hf O O O Hf O Hf Hf O Hf O O Hf O Hf Hf O O Hf O O Hf O O Hf Hf O Hf O O O Hf O Hf O O Hf O O La O O O La La O Sn O O O O Sn La La La O O O", "tags": "010010000000111110100001100110100011110101010110101010110010011000011110111212122212222222211122112221121221121212111212122211122111212111121221111111111111111111111", "positions_angstrom": [[1.001, 0.464, 6.068], [0.618, 8.81, 9.587], [0.733, 9.462, 5.442], [10.414, 1.648, 5.727], [0.948, 8.135, 14.998], [9.079, 9.995, 8.406], [3.467, 5.588, 7.281], [7.79, 6.24, 5.08], [2.524, 7.428, 5.455], [0.857, 7.606, 7.393], [3.625, 1.691, 6.532], [9.263, 5.832, 5.663], [5.3, 10.413, 14.218], [5.74, 8.666, 10.473], [6.258, 1.088, 11.916], [8.624, 4.772, 12.154], [9.806, 6.711, 11.619], [1.061, 4.887, 7.63], [1.749, 6.042, 13.603], [0.24, 6.236, 8.023], [2.949, 3.075, 7.019], [9.174, 3.035, 7.76], [0.988, 7.881, 5.791], [9.549, 5.218, 10.816], [1.968, 3.905, 10.861], [4.939, 6.402, 5.132], [7.831, 2.153, 5.702], [10.464, 0.047, 12.002], [0.076, 6.369, 9.607], [4.55, 7.909, 7.212], [4.848, 1.819, 9.827], [6.599, 3.22, 7.76], [0.977, 0.293, 7.674], [2.572, 4.368, 7.893], [6.065, 2.291, 10.742], [0.095, 10.216, 8.996], [0.417, 7.771, 10.864], [7.312, 9.092, 10.25], [10.41, 6.859, 5.071], [5.592, 8.944, 12.062], [3.802, 6.824, 6.247], [7.536, 2.332, 9.97], [9.294, 2.764, 6.136], [8.479, 4.7, 9.588], [5.089, 1.95, 5.864], [5.243, 10.469, 12.632], [2.653, 3.926, 9.404], [7.906, 3.385, 8.737], [3.066, 1.945, 14.085], [3.947, 0.714, 7.766], [9.327, 0.669, 12.974], [9.305, 6.053, 7.287], [-0.007, 0.604, 10.414], [6.349, 5.993, 7.242], [2.91, 4.93, 11.634], [2.646, 1.434, 12.628], [7.565, 9.588, 8.736], [6.233, 4.165, 5.306], [1.937, 7.371, 11.332], [6.339, 5.727, 5.636], [6.504, 0.295, 8.51], [4.959, 0.477, 8.943], [2.718, 6.367, 12.349], [2.498, 0.951, 5.62], [7.126, 8.416, 7.717], [6.422, 2.822, 6.173], [9.533, 4.225, 5.411], [0.371, 4.2, 10.924], [5.65, 7.255, 9.614], [5.906, 3.682, 11.44], [4.642, 9.621, 9.758], [5.906, 7.376, 7.948], [2.189, 2.81, 19.261], [9.204, 2.783, 19.219], [8.847, 2.774, 14.944], [9.208, 6.973, 22.962], [5.717, 7.999, 19.257], [2.204, 8.228, 21.377], [3.969, 9.379, 19.735], [2.208, 0.253, 21.572], [3.957, 9.64, 21.861], [5.707, 8.228, 21.379], [7.454, 5.464, 18.136], [0.46, 5.824, 23.385], [3.957, 3.017, 23.332], [9.207, 5.501, 21.576], [0.457, 8.263, 23.334], [5.706, 2.977, 21.376], [7.453, 3.016, 23.332], [7.457, 8.266, 23.337], [3.958, 0.576, 23.386], [10.942, 1.627, 19.406], [3.973, 6.887, 19.426], [2.273, 9.462, 17.714], [3.958, 4.388, 21.861], [0.457, 9.638, 21.864], [4.011, 4.147, 19.665], [9.039, 6.683, 17.643], [0.458, 3.015, 23.33], [7.456, 0.576, 23.39], [2.208, 2.978, 21.376], [7.401, 9.377, 19.675], [2.189, 4.224, 17.872], [3.958, 5.826, 23.388], [5.826, 6.702, 17.586], [9.206, 8.228, 21.379], [5.709, 0.252, 21.572], [0.503, 0.163, 18.032], [5.712, 4.142, 17.675], [5.706, 5.502, 21.572], [7.426, 6.969, 14.278], [7.457, 9.638, 21.866], [2.376, 1.433, 17.69], [2.209, 6.973, 22.959], [5.699, 2.788, 19.242], [10.94, 0.296, 15.934], [7.455, 0.133, 18.0], [9.206, 0.252, 21.576], [6.193, 3.843, 14.13], [5.708, 1.723, 22.959], [9.245, 9.466, 17.912], [9.207, 1.724, 22.961], [5.707, 6.973, 22.962], [7.456, 5.827, 23.386], [5.673, 9.411, 17.729], [3.962, 0.251, 18.251], [7.427, 1.633, 19.382], [0.458, 0.576, 23.386], [2.208, 1.725, 22.959], [2.275, 6.73, 17.572], [0.544, 9.376, 19.702], [2.206, 8.024, 19.208], [7.456, 4.389, 21.861], [10.91, 4.111, 19.697], [0.458, 4.389, 21.86], [9.176, 1.431, 17.557], [7.406, 4.141, 19.712], [7.432, 6.84, 19.599], [9.214, 7.988, 19.251], [2.21, 5.503, 21.569], [10.865, 5.399, 17.888], [3.953, 8.267, 23.331], [9.206, 2.977, 21.377], [3.968, 5.43, 17.979], [1.352, 0.431, 12.802], [0.532, 5.579, 15.906], [9.774, 6.692, 14.143], [3.988, 1.624, 19.667], [10.411, 8.938, 11.999], [3.78, 5.203, 15.897], [4.71, 3.06, 15.466], [8.05, 2.723, 12.896], [2.234, 2.451, 11.477], [9.192, 0.99, 15.459], [0.469, 6.875, 19.339], [7.629, 10.357, 15.91], [4.181, 6.809, 12.798], [3.723, 8.075, 15.428], [2.305, 6.588, 15.474], [2.332, 9.864, 14.969], [6.01, 8.407, 15.402], [6.155, 5.653, 12.685], [3.768, 0.369, 12.111], [5.522, 1.453, 17.569], [9.134, 4.186, 17.793]]}, "run_times": ["melt and quench of 2 cells with the learned potential PET-MAD, 64 runs (165 atoms): 2,073 to 5,273 s each on 4 vCPUs (AMD EPYC, Intel Xeon).", "r²SCAN relaxation, 128 runs (165 atoms): 131 to 2,076 s each on 16 vCPUs (AMD EPYC, Intel Xeon).", "HSE06 single point, 4 runs (165 atoms): 405 to 463 s each on 16 vCPUs (AMD EPYC)."]}